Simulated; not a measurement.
{"formula": "YMnRhSi2", "space_group": "I-4m2", "property": "electric field gradients and quadrupole couplings", "method": {"name": "r²SCAN", "program": "dft", "known_error": "In our tests on 74 crystals, none a known magnet or with a U, 83 quadrupole couplings lay typically 10% from the measured ones, but small ones can be far off, and in four salts with nearly degenerate d orbitals Fe's Mössbauer splittings were mostly 1.6 to 3 times too large."}, "notes": ["The gradients are for atoms at rest. Vzz is the tensor's principal value of largest size. A coupling is the size of eQVzz/h, for the isotope's tabulated quadrupole moment Q (Stone, IAEA, INDC(NDS)-0833, 2021).", "The gradients are those of the magnetic state, whose order, uneven filling of the orbitals or slight distortion can give a site a gradient or an asymmetry that the structure's symmetry forbids. Where it makes a site's atoms differ, the largest is given. An NQR line leaves out the hyperfine field of that order, which would split it.", "The remaining notes are on the crystal's structure and ground state.", "r²SCAN can give a metal moments that are too large, or that the real one lacks, and can choose the wrong order."], "caution": "Some of these results are doubtful; see the notes after them.", "structure": {"cell": {"a": 3.975, "c": 10.369}, "sites": [["Y", "2a", 0, 0, 0], ["Mn", "2c", 0, 0.5, 0.25], ["Rh", "2d", 0, 0.5, 0.75], ["Si", "4e", 0, 0, 0.3845]], "relaxed_in": "r²SCAN", "starting_structure": "a calculated one, made by putting other elements into a structure from the Materials Project or the Crystallography Open Database and relaxing it with the learned potential PET-OMat"}, "values": {"sites": {"Y": {"Vzz_1e21_V_per_m2": -1.9, "asymmetry": 0.36}, "Mn": {"Vzz_1e21_V_per_m2": -0.7, "asymmetry": 0.4, "Vzz_axis": "at right angles to c", "isotope": "55Mn", "quadrupole_coupling_size_MHz": 5.62, "highest_NQR_line_MHz": 1.64}, "Rh": {"Vzz_1e21_V_per_m2": 1.1, "asymmetry": 0.51}, "Si": {"Vzz_1e21_V_per_m2": -1.49, "asymmetry": 0.57}}}, "ground_state": {"method": "r²SCAN", "program": "dft", "energy_above_hull_meV_per_atom": 0, "magnetic_order": "antiferromagnetic"}, "notes_on_the_results": {"notes": ["By Löwdin's projections, Mn's d orbitals hold 5.67 electrons, and dxy + dx²−y² − (dxz + dyz)/2 − dz² is +0.02, with z along the axis of Vzz. These counts move charge from anions to cations, so they compare only between sites with like neighbours, and to about 0.03 electron. A positive imbalance makes Vzz more positive, but uneven p orbitals, which aren't counted, often outweigh it.", "At Y, Rh and Si, a coarser mesh of k-points may change the gradient by up to a quarter, or by 0.04 × 10²¹ V/m² where it is small.", "The remaining notes are on the crystal's structure and ground state.", "In its magnetic order, a distortion shifts atoms by up to 0.01 Å, which is averaged out in the structure that is given."]}, "run_times": {"this_property": ["r²SCAN single point with electric field gradients, 2 runs (10 atoms, spin-polarised): 52 s (1,152 k-points) and 2.2 min (2,916 k-points) on 16 vCPUs (AMD EPYC).", "r²SCAN single point (10 atoms, 600 k-points, spin-polarised): 47 s on 16 vCPUs (AMD EPYC).", "Together these used 62 vCPU-minutes."]}}